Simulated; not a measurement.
{"formula": "Ag2ZnZr2F14", "space_group": "C2/m", "property": "magnetic ground state among collinear orders", "method": {"name": "r²SCAN", "program": "dft", "known_error": "On insulators without a U in our tests, it told rightly whether a magnet has a net moment or is an antiferromagnet in 124 of 135, missed measured ordered moments by 0.4 μB on average, and gave an order to 9 of 22 that really have none. Its competing phases and elements may have used one too. Put on one zero, their energies agreed within 0.13 meV per atom in nine of ten, but about one magnetic run in fifty ended in another state."}, "notes": ["The moments are spins alone, and a site's is that within a sphere whose radius is about 0.4 of its atom's shortest bond.", "A label such as F4 counts that element's sites, in the structure's order."], "caution": "Some of these results are doubtful; see the notes after them.", "structure": {"cell": {"a": 9.021, "b": 6.643, "c": 9.157, "beta": 91}, "sites": [["Ag", "4i", 0.1915, 0, 0.3881], ["Zn", "2a", 0, 0, 0], ["Zr", "4i", 0.392, 0, 0.7946], ["F", "2b", 0, 0.5, 0], ["F", "2c", 0, 0, 0.5], ["F", "4i", 0.1926, 0, 0.8866], ["F", "4i", 0.4011, 0, 0.2871], ["F", "8j", 0.0847, 0.202, 0.1428], ["F", "8j", 0.1835, 0.32, 0.3796]], "relaxed_in": "r²SCAN", "starting_structure": "a calculated one from the Materials Project"}, "values": {"magnetic_order": "antiferromagnetic", "kind_of_order_is_decided_in_this_method": true, "net_moment_μB_per_formula_unit": 0.0, "site_moments_μB": {"Ag": [0.47, -0.47], "F4": [0.05, -0.05], "F6": [0.06, -0.06]}, "list_of_orders": [{"order": "spins opposed in all of the bridged Ag–Ag pairs at 4.01 Å, half of the other Ag–Ag pairs at 4.02 Å, all of the Ag–Ag pairs at 5.91 Å and all at 7.87 Å", "energy_meV_per_magnetic_atom": -59}, {"order": "the ground state's order (spins opposed in all of the bridged Ag–Ag pairs at 4.01 Å, half of the other Ag–Ag pairs at 4.02 Å, none of the Ag–Ag pairs at 5.91 Å and all at 7.87 Å)", "energy_meV_per_magnetic_atom": -59}, {"order": "spins opposed in all of the bridged Ag–Ag pairs at 4.01 Å, half of the other Ag–Ag pairs at 4.02 Å, none of the Ag–Ag pairs at 5.91 Å and none at 7.87 Å", "energy_meV_per_magnetic_atom": -59}, {"order": "no moments", "energy_meV_per_magnetic_atom": 0}]}, "ground_state": {"method": "r²SCAN", "program": "dft", "energy_above_hull_meV_per_atom": 7}, "notes_on_the_results": {"notes": ["By their coarse meshes of k-points, the list's energies can be several meV off.", "Spins are opposed in 2/3 of the Ag–Ag pairs at 4.04 Å and in half at 5.60 Å. The spins form (110) layers 2.0 to 3.3 Å apart, two up and two down. The pairs that F bridges at over 140° are Ag–F–Ag at 4.05 Å (180°), all opposed.", "This is the lowest state found from 15 collinear starts. The list's distances and energies, per Ag, are from rougher runs with fewer k-points, on the structure relaxed from parallel spins. With the two compared states relaxed and with the full k-points, this state lies 62 meV per Ag below the state without moments. The list leaves out further states, from −55 up.", "Without a U, the gap in r²SCAN of a compound with moments on an open d shell can be several times too narrow."]}}